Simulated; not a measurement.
{"formula": "Li4SrP2", "space_group": "R-3m", "property": "point defect", "of": {"defect": "interstitial H"}, "method": {"name": "r²SCAN supercell at one k-point, searched from several starting structures in PBEsol, corrected for its size, and set against HSE06's band edges", "program": "VASP 6.6.1, with our DFT code for the band edges and the permittivity, and pydefect 0.10.1 for the correction", "known_error": "Hydrogen's levels were 0.07 eV from measured ones on average in eight semiconductors; formation energies were 0.5 eV off for Schottky and Frenkel pairs, nearly all in halides, and a like calculation of neutral oxygen vacancies was 0.8 eV off."}, "notes": ["Charges from +1 to −1 were calculated, in a supercell of 49 atoms whose images lie 10.2 Å apart. There, at one mean-value k-point, away from Γ, VASP relaxed nine defect structures with PBEsol, and then, with r²SCAN, the best at each charge that the defect held. A relaxation stops, often at its first step in the second functional, once it is predicted to gain under 4 meV more in the first or 8 meV in the second, and that gain is counted. One that runs out of steps may have up to 50 meV left. The size correction (after Kumagai and Oba) uses a static permittivity of 13.2 to 17.6 by axis.", "Aligned by the mean electrostatic potential, HSE06's valence-band top lies 0.31 eV below r²SCAN's, and its conduction-band bottom 0.04 eV below r²SCAN's, whose gap is 1.38 eV with the supercell's settings. Unless it is said below, a deep level stays put while those edges move, so its depth changes by that edge's shift.", "H₂ is taken as no richer than at 1000 K and 1 bar, and all else is at 0 K.", "Only its likeliest places were calculated, so a lower one may have been missed. Only the nearest neighbours are listed, so longer bonds may be left out.", "The remaining notes are on the crystal's structure and ground state.", "The gap in r²SCAN is typically 20 to 30% too narrow, by our tests."], "caution": "Some of these results are doubtful; see the notes after them.", "values": {"host_band_gap_eV": 1.65, "stable_charges": [1, -1], "transition_levels": [{"charges": "+1/-1", "above_valence_band_eV": 0.87, "below_conduction_band_eV": 0.78}], "formation_energy_with_fermi_level_at_valence_band_top_eV": {"+1": 0.43, "0": 1.79, "-1": 2.17}, "formation_energy_with_fermi_level_in_mid_gap_eV": 1.26, "growth_for_these_energies": {"favours_the_defect": "most", "chemical_potentials_from_elements_at_0_K_eV": {"H": -0.71}, "in_equilibrium_with": ["H₂ gas at 1000 K and 1 bar"]}}, "structure": {"cell": {"a": 4.284, "c": 23.526}, "sites": [["Li", "6c", 0, 0, 0.1377], ["Li", "6c", 0, 0, 0.4298], ["Sr", "3a", 0, 0, 0], ["P", "6c", 0, 0, 0.2458]], "relaxed_in": "r²SCAN", "starting_structure": "a calculated one from the Materials Project"}, "ground_state": {"method": "r²SCAN", "program": "our DFT code", "energy_above_hull_meV_per_atom": 0, "magnetic_order": "none"}, "notes_on_the_results": {"notes": ["The level (+1/−1) takes more than one electron at once (negative U), and there the charge 0 lies 0.49 eV higher.", "At a charge of +1, it has 1 P at 1.46 Å. At a charge of −1, it has 3 Li at 1.70 to 2.02 Å.", "The following capture's numbers are only for information, and aren't settled, since its level may in truth be shallow. At a charge of 0 the defect can capture an electron from the conduction-band bottom, which frees 1.27 eV. The atoms then rearrange, by 5.0 amu^½ Å in mass-weighted distance, and give 1.39 eV to phonons, which is more than that, so it gives off no light. Of that relaxation, 0.13 eV is the correction for the cell's size, mostly for the ions' polarisation beyond it. The motion and its forces are only those within the cell. An atom moves by 1.5 Å or more, so that distance is too long if a like site lies nearer. By the forces that set off that motion, the phonons' mean energy is 50 meV, and so the Huang–Rhys factor is 28. The two states' parabolas cross 0.00 eV up, which is the classical barrier to capture without light. Any error in HSE06's gap passes into these energies. This capture is at the level (0/−1), 0.38 eV above the valence-band top and 1.27 eV below the conduction-band bottom. That isn't among the levels above, since the state at a charge of 0 misses being stable by 0.49 eV where it comes nearest. In that state, with one unpaired electron and 53% of the atoms' spin on one P and one H, it has 1 P at 1.78 Å.", "Not every starting structure settled in the search for a distortion that traps an electron at a charge of +1, so a lower state at a charge of 0 may have been missed."]}, "run_times": {"this_property": ["Our DFT code, r²SCAN single point (7 atoms, 81 k-points): 5 s on 4 vCPUs (AMD EPYC).", "Our DFT code, HSE06 single point with band energies (7 atoms, 196 k-points, bands at 1 k-point): 28 s on 16 vCPUs (Intel Xeon).", "Our DFT code, r²SCAN single point with band energies (7 atoms, 196 k-points, bands at 4 k-points): 3 s on 4 vCPUs (AMD EPYC).", "Our DFT code, r²SCAN DFPT Γ-point phonons, permittivity and Born charges with their ground state (7 atoms, 196 k-points, further k-points of its own for the field's response): 18 s on 16 vCPUs (AMD EPYC).", "pydefect, finite-size charge corrections, 11 runs: 2 to 3 s each on 4 vCPUs (Intel Xeon), summing to 24 s.", "Its runs, timed or not, include those on the perfect crystal, and any on an element, but not those behind its hull of competing phases."]}}